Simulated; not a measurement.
{"step": "SiH* → H* + Si*", "face": "Ir(111)", "about": "Part of a network of reactions for the thermal atomic layer deposition of Ir on itself. The slab was cut from the crystal at rev-vdW-DF2's lattice (a = 3.859 Å), and is 11.1 Å thick, with its lowest 67% of atoms held. In rev-vdW-DF2's tests of this slab with Cl, CO and an adatom, a finer k-mesh than the energies' moved an energy of adsorption by up to 0.02 eV (1.0%), a wider cell (where the site was the same) by 0.05 eV (2.3%), and more held layers by 0.06 eV (2.9%), where the percentages are of those energies' mean size.", "method": "Plane-wave PAW DFT in our DFT code. rev-vdW-DF2 made the structures and vibrations, from starts that learned potentials proposed, and r²SCAN+rVV10, optB88-vdW and RPBE are single points on those structures. optB88-vdW is close kin to rev-vdW-DF2, so their agreement shows little, and RPBE has no dispersion, so it binds large fragments too weakly. A star marks what is adsorbed. Each fragment is alone in its cell on a clean face, where a film that grows is crowded and rough. Energies are electronic, with no zero-point energy unless they say so. The slab is Ir96, with its lowest 64 atoms held, in a cell of 1.03 nm² by 27.5 Å, with a dipole correction. Its k-mesh is 2×2 shifted for structures and 3×3 shifted for energies, which are extrapolated from a Gaussian smearing of 0.2 eV. Each energy had a search for lower electronic states. rev-vdW-DF2's also tested for a magnet, and the other methods have spin only where it found one. Wavenumbers are with the slab held still, so by the reduced mass the stretch of a bond to one of its atoms is too low, by up to about half where that atom is much the lighter. Reactants and products are each at their lowest found, and apart, from runs that aren't among those timed here. Atoms count as bonded within 1.22 times the sum of their covalent radii plus 0.1 Å, and hollows of different stacking aren't told apart.", "search": "The learned potential PET-MAD began 18 scans and 40 guesses with the bonds half made, and refined the lowest, which it also tried at 24 other places. Another learned potential climbed from 32 copies of the lowest tops. DFT tried 2 of the lowest paths, and a lower one may exist. Moves between sites and conformers are taken to be faster than the step. One calculator jumped between all these structures, which is the likely cause of any warning on its trajectory's energy.", "known_errors": ["Against 15 barriers of small molecules on Ru, Rh, Ir and NiAl, derived from measurements (three are those of functionals that match molecular beams, one of them RPBE), the mean absolute error was 0.41 eV (46% of the mean size) in rev-vdW-DF2, 0.50 (55%) in r²SCAN+rVV10, 0.35 (39%) in optB88-vdW and 0.16 (18%) in RPBE. On average rev-vdW-DF2 put the 7 from the gas 0.56 eV (77%) too low, the 5 splittings on the surface 0.29 eV (31%) too low and the 3 recombinations 0.28 eV (22%) too high. In rev-vdW-DF2, 29 differences between them of over 0.2 eV (0.87 on average) were 58% off, and 86% had the right sign. So rev-vdW-DF2 missed our pass mark (0.2 eV and 25%, with differences under 50% off and 85% right in sign). RPBE met it. Trends between faces are barely tested. No measured case had a halogen, a precursor or a large ligand, or was on Mo or a silicide.", "A random 162 steps were searched again on PET-MAD alone, about three times as hard and from another seed. In rev-vdW-DF2 its top was over 0.1 eV lower (about 14% of a typical barrier) in 24, and that much higher in 11. Only 10 of the lower ones were converged saddles that lead to the products, and those were at most 0.5 eV lower.", "As a test of the program alone, VASP made r²SCAN+rVV10 single points on the same structures for 1099 steps of smaller fragments without spin. Its barriers differed from our DFT code's by a mean 0.004 eV (0.6% of their mean size), and by at most 0.03."], "outcome": "The top is a saddle that was converged on DFT's forces, with a negative curvature along its mode. DFT relaxations from its two sides gave the structures before and after it. Those could stop at 0.05 eV/Å, so either may be a shelf and no true minimum. The saddle's mode hardly changes the reacting Si–H distance, so it's mainly another motion, such as a turn, a slide or an approach to the slab.", "top_above_the_reactants_eV": {"rev-vdW-DF2": 0.69, "r²SCAN+rVV10": 0.75, "optB88-vdW": 0.71, "RPBE": 0.75, "range": "0.06 eV, 8% of their mean size (0.06 eV without RPBE)"}, "reaction_energy_eV": {"rev-vdW-DF2": 0.0, "r²SCAN+rVV10": 0.02, "optB88-vdW": 0.03, "RPBE": 0.11, "range": "0.11 eV, of values near zero (0.03 eV without RPBE)", "signs": "too near zero to tell"}, "rates": {"about": "By transition-state theory, at kT/h over the highest in free energy of the top and the two sides, with no tunnelling, diffusion or count of equivalent paths. Where two fragments meet, a constant is per site, and is to be multiplied by both coverages. The adsorbate's atoms vibrate harmonically on a rigid slab, with imaginary modes and those under 50 cm⁻¹ raised to that, which understates the entropy of what is loosely bound.", "°C": [200, 300, 400], "forward": {"rev-vdW-DF2_zero_point_change_to_the_top_eV": -0.05, "rev-vdW-DF2_prefactor_over_the_top_at_300_°C_per_s": "9.2e+12", "log10_rate_constant_per_s": {"rev-vdW-DF2": [6.1, 7.3, 8.2], "r²SCAN+rVV10": [5.5, 6.8, 7.8], "optB88-vdW": [5.9, 7.1, 8.0], "RPBE": [5.4, 6.8, 7.7], "range": [0.7, 0.5, 0.5], "range_without_RPBE": [0.6, 0.5, 0.4]}}, "backward": {"rev-vdW-DF2_zero_point_change_to_the_top_eV": -0.03, "rev-vdW-DF2_prefactor_over_the_top_at_300_°C_per_s": "5.8e+12", "log10_rate_constant_per_s": {"rev-vdW-DF2": [5.7, 7.0, 7.9], "r²SCAN+rVV10": [5.4, 6.7, 7.6], "optB88-vdW": [5.8, 7.0, 7.9], "RPBE": [6.3, 7.4, 8.2], "range": [0.9, 0.7, 0.6], "range_without_RPBE": [0.4, 0.3, 0.3]}}}, "in_rev-vdW-DF2": {"apart": {"SiH*": "Si to 3 Ir", "H*": "H to 1 Ir", "Si*": "Si to 3 Ir"}, "along_the_path": {"before": {"eV_against_the_top_on_the_structures_mesh": -0.69, "parting_Si1–H2_Å": 1.5, "bonded": "Si to 3 Ir"}, "top": {"eV_against_the_top_on_the_structures_mesh": 0.0, "parting_Si1–H2_Å": 1.54, "bonded": "Si to 3 Ir"}, "after": {"eV_against_the_top_on_the_structures_mesh": -0.53, "parting_Si1–H2_Å": 2.31, "bonded": "Si to 3 Ir; H to 1 Ir"}}, "at_the_top": {"bonds_to_the_slab_Å": {"Si1–Ir(s)": [2.33, 2.33, 2.47]}, "own_bonds_Å": {"Si1–H2": 1.54}, "bader_charge_e": 0.92, "bader_charges_e": {"Si1": 1.42, "H2": -0.5}, "work_function_eV": {"clean": 5.75, "with_it": 5.43}, "d_band_centre_of_the_bonded_atoms_when_clean_eV": -2.13, "largest_move_of_a_slab_atom_Å": 0.12, "wavenumbers_cm-1": "741i 199 255 357 526 1885", "structure_Å": "Si1 0.00 0.00 1.76; H2 -1.23 -0.70 2.39; Ir(s) -1.54 -0.88 0.05; Ir(s) 1.33 -0.90 0.08; Ir(s) -0.12 1.60 0.08"}}, "run_times": ["a search for a fragment's poses with the learned potential PET-MAD (98 atoms): 95 s on 16 vCPUs (AMD EPYC).", "a search for a step's saddles with the learned potential PET-MAD (98 atoms): 343 s on 16 vCPUs (AMD EPYC).", "rev-vdW-DF2 search for a saddle and its ends in our DFT code, with the learned potential PET-MAD choosing the steps (98 atoms): 779 s on 16 vCPUs (AMD EPYC).", "rev-vdW-DF2 relaxation of a slab in our DFT code (96 atoms): 58 s on 16 vCPUs (AMD EPYC).", "rev-vdW-DF2 single point on a slab in our DFT code, with a search for lower electronic states, 3 runs (96 to 98 atoms): 30 to 457 s each on 16 vCPUs (AMD EPYC).", "r²SCAN+rVV10 single point on a slab in our DFT code, with a search for lower electronic states, 2 runs (96 to 98 atoms): 191 to 206 s each on 16 vCPUs (AMD EPYC).", "optB88-vdW single point on a slab in our DFT code, with a search for lower electronic states, 2 runs (96 to 98 atoms): 52 to 80 s each on 16 vCPUs (AMD EPYC).", "RPBE single point on a slab in our DFT code, with a search for lower electronic states, 2 runs (96 to 98 atoms): 37 to 39 s each on 16 vCPUs (AMD EPYC).", "searches for saddles and their ends with a learned potential, and not DFT (98 atoms): 15 s on one shared H100.", "rev-vdW-DF2 force constants of an adsorbate by finite differences in our DFT code (98 atoms): 222 s on 16 vCPUs (AMD EPYC)."]}